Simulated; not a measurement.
{"formula": "Ag2NiGeS4", "space_group": "P1", "property": "altermagnetism and spin splitting", "method": {"name": "r²SCAN", "program": "dft", "known_error": "Its classing of a given order agreed with a second analysis for all 137 antiferromagnets in our tests, so it is as sure as the calculated order and structure."}, "notes": ["In the calculated order, spins are opposed in all of the Ni–Ni pairs at 5.55 Å and in none at 5.74 Å. The real crystal's pattern can be another.", "The remaining notes are on the crystal's structure and ground state.", "r²SCAN can choose the wrong magnetic order, or give one to a crystal that really has none."], "caution": "The crystal's structure or ground state is in some doubt; see the notes after the results.", "values": {"is_altermagnet": false, "largest_spin_moment_within_a_sphere_μB": 1.33}, "structure": {"cell": {"a": 5.552, "b": 5.744, "c": 6.432, "alpha": 65.47, "beta": 65.23, "gamma": 89.07}, "sites": [["Ag", "1a", 0, 0, 0], ["Ag", "1a", 0.2428, 0.7345, 0.5073], ["Ni", "1a", 0.4727, 0.5144, 0.9991], ["Ge", "1a", 0.7551, 0.2625, 0.4943], ["S", "1a", 0.1318, 0.166, 0.2567], ["S", "1a", 0.435, 0.9021, 0.732], ["S", "1a", 0.6397, 0.5945, 0.2348], ["S", "1a", 0.8254, 0.3792, 0.7589]], "relaxed_in": "r²SCAN", "starting_structure": "a calculated one from the Alexandria database"}, "ground_state": {"method": "r²SCAN", "program": "dft", "energy_above_hull_meV_per_atom": 16, "magnetic_order": "antiferromagnetic"}, "notes_on_the_results": {"notes": ["It isn't an altermagnet, since a translation takes one spin's atoms to the other's, which makes the two spins' bands the same at every k-point.", "The remaining notes are on the crystal's structure and ground state.", "The crystal's relaxation began in space group I-4 with 8 atoms in the primitive cell, and didn't keep that symmetry.", "Without a U, the gap in r²SCAN of a compound with moments on an open d shell can be several times too narrow."]}}